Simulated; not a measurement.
{"material": "amorphous Ta₂O₅", "defect": "H in place of O", "method": "These results are calculated by density functional theory, in the hybrid HSE06 unless a key names another functional. The film is modelled by 6 periodic cells, with no surface, which were chosen from 8 for a low energy and a wide gap. First the learned potential PET-MAD-S 1.6 quenched them from the melt at about 70 K/ps, with springs to keep hot anions from pairing. r²SCAN then aged each by keeping whichever of over 100 local disturbances lowered it, and r²SCAN+rVV10 relaxed it to zero stress. Plain r²SCAN then relaxed its atoms once more. Each site is a random O atom of a cell. The film only relaxes about the defect, and isn't melted or annealed with it, so an impurity that was there during growth may be bonded otherwise. Our plane-wave PAW DFT code relaxed each charge at fixed volume and spin, first in r²SCAN (500 eV) from distorted starts and from the neighbouring charges' structures, and then in HSE06 (450 eV) from the best of those, at Γ. Spin–orbit coupling and zero-point motion are left out. Charged cells have Kumagai and Oba's correction, and vertical levels that of Gake et al., both in our own code, with the film's dielectric constants from perturbation theory in r²SCAN, at Γ in one to three of its cells.", "known_error": "In our tests, mostly on vacancies, H and main-group guests in oxides and nitrides, a site's thermodynamic level in HSE06 moved by 0.05 eV in VASP at the same structures (root mean square), by 0.2 in a cell four times as large, and by 0.2 with 60% more starts, which moved a mean of six sites by 0.1. Most hardly moved, and a few by 1 eV or more. Those starts moved HSE06's vertical levels by 0.4 eV, and formation energies in both HSE06 and r²SCAN by 0.2, apart from two sites in Si₃N₄. Where we compared them, HSE06's gaps of such cells lay from about 1.5 eV under measured ones (SiO₂ and AlN) to about 1 over (Nb₂O₅), so whether a level near an edge is in a real film's gap isn't settled.", "check_against_measurements": "In HSE06, eleven vertical levels in amorphous oxides were 0.9 eV from measured absorption, photoemission and detrapping energies (root mean square), which misses our bar of 0.6, though an absorption also has the attraction that these leave out. The error in a change was 1.2 eV, against 2.1 for predicting none. HSE06's thermodynamic levels in two silicate glasses failed against redox potentials in melts: under 80% of pairs were in order, and changes were worse than predicting none. A melt compensates each charge and these cells don't, and the errors follow the defect's charge, by about 1 eV for each unit.", "definitions": "A level is the Fermi level at which two relaxed charges are equal in energy, whatever barrier lies between them. A vertical level keeps the atoms of its first charge, and has no attraction between electron and hole. Each method's edges are its own highest filled and lowest empty levels of the same cell with nothing added. They can be tail states, and they and the film's own traps can lie on the miscoordinated atoms that a fast quench leaves. U is the level at which a charge gains an electron less that at which it loses one. It is given only at sites where every carrier is on or beside the defect, so its mean needn't be the difference of the mean levels. A carrier counts as spread if under about half of it lies in a sphere of 15 atoms' volume. So small a cell can't hold a shallow, hydrogen-like state. A state with no unpaired electron is spin-restricted. Each method has its own state of each charge, which is the lowest that it found, except that one with a spread carrier has to be 0.7 eV lower to count, and one with a carrier trapped elsewhere 0.5 eV. Charges that weren't tried can be lower, as the film itself can trap further carriers. A bond is any contact within 0.45 Å of the covalent radii's sum that no third atom bridges at over 80°. Formation energies have the Fermi level at the method's own valence edge, and exchange atoms with H₂ molecules and O₂ molecules. They leave out what the glass itself gained, where undoing the defect shows a gain. An atom's spin or share is that in its Voronoi cell.", "charges_tried": ["+1", "0", "−1"], "site": "4 of 6", "place_angstrom": [3.13, 7.97, 2.15], "bonds_of_the_O_that_was_there_in_r2scan": "Ta at 2.03, Ta at 2.05, Ta at 2.13 Å", "the_host_cells_atoms_by_number_of_bonds_in_r2scan": {"O": {"2": 60, "3": 15}, "Ta": {"4": 1, "5": 14, "6": 14, "7": 1}}, "structure_before_relaxing_made_from_the_r2scan_host": {"lattice_angstrom": [[11.385, -0.149, 0.019], [-0.15, 11.592, -0.033], [0.018, -0.032, 11.585]], "positions_angstrom": {"O1": [10.08, 2.67, 7.03], "O2": [6.6, 0.81, 3.03], "O3": [1.36, 6.99, 7.25], "O4": [3.78, 0.42, 7.86], "O5": [0.48, 7.33, 9.8], "O6": [8.26, 4.22, 11.68], "O7": [0.49, 2.14, 9.58], "O8": [6.89, 9.37, 9.47], "O9": [7.6, 3.61, 7.08], "O10": [2.51, 10.36, 0.51], "O11": [4.69, 9.65, 7.81], "O12": [7.02, 8.35, 1.96], "O13": [11.04, 9.82, 5.12], "O14": [7.84, -1.3, 3.63], "O15": [6.18, 9.3, 5.57], "O16": [6.3, 3.47, 1.63], "O17": [4.39, 12.11, 4.33], "O18": [3.3, 6.65, 11.03], "O19": [7.62, 5.57, 5.23], "O20": [2.9, 8.93, 9.8], "O21": [3.16, 3.26, 3.51], "O22": [10.96, 4.2, 2.57], "O23": [5.86, 11.61, 6.14], "O24": [5.0, 9.76, 3.15], "O25": [5.49, 5.91, 6.39], "O26": [0.71, 3.21, 4.6], "O27": [2.99, 5.38, 8.45], "O28": [10.39, 6.23, 0.28], "O29": [1.05, 8.03, 0.74], "O30": [7.23, 1.32, 10.94], "O31": [9.91, 0.61, 10.91], "O32": [1.83, 5.92, 3.08], "O33": [2.7, 1.44, 5.53], "O34": [10.83, 11.57, 8.2], "O35": [8.93, 3.02, 9.53], "O36": [5.44, 6.15, 1.56], "O37": [9.92, 4.56, 5.12], "O38": [10.57, 9.06, 7.38], "O39": [4.81, 8.71, 12.05], "O40": [4.74, -0.13, -0.85], "O41": [8.76, 2.34, 4.22], "O42": [1.4, 4.73, 10.34], "O43": [5.26, 4.44, 10.68], "O44": [5.44, 7.28, 4.06], "O45": [7.19, 8.03, 7.38], "O46": [10.53, 6.99, 5.65], "O47": [8.61, 5.39, 2.57], "O48": [8.7, 2.24, 1.59], "O49": [7.46, 10.57, 0.38], "O50": [10.63, 3.26, 0.09], "O51": [1.69, 3.47, 1.33], "O52": [5.51, 6.9, 9.08], "O53": [4.97, 2.94, 6.67], "O54": [10.93, 4.89, 8.23], "O55": [8.29, 5.77, 8.56], "O56": [1.56, 8.15, 4.63], "O57": [6.59, 11.63, 8.61], "O58": [1.82, 9.71, 7.11], "O59": [1.99, 11.42, 9.68], "O60": [3.05, 2.33, 10.8], "O61": [9.18, 7.98, 10.01], "O62": [1.12, 0.97, 0.16], "O63": [9.67, 8.7, 1.1], "O64": [7.14, 6.5, 11.04], "O65": [0.72, 9.73, 2.76], "O66": [3.63, 1.03, 1.75], "O67": [6.24, 3.42, 4.28], "O68": [1.26, 0.86, 3.19], "O69": [10.63, 0.6, 5.22], "O70": [8.32, 10.63, 6.8], "O71": [10.82, 6.96, 3.08], "O72": [11.19, 9.85, 10.6], "O73": [8.25, 7.74, 4.51], "O74": [9.77, 11.05, 2.4], "Ta75": [10.14, 10.75, 6.67], "Ta76": [4.39, 1.2, 6.33], "Ta77": [9.17, 4.08, 8.09], "Ta78": [6.02, 10.81, 4.24], "Ta79": [3.07, 0.58, 0.01], "Ta80": [1.41, 4.15, 3.03], "Ta81": [7.3, 2.46, 2.95], "Ta82": [11.18, 10.98, 3.55], "Ta83": [1.27, 3.03, 11.06], "Ta84": [6.26, 4.25, 5.96], "Ta85": [4.24, 5.78, 9.75], "Ta86": [8.92, 2.14, 11.29], "Ta87": [6.42, 4.98, 0.48], "Ta88": [9.8, 4.78, 1.17], "Ta89": [3.02, 1.44, 3.56], "Ta90": [6.43, 11.18, 10.41], "Ta91": [1.08, 5.91, 8.8], "Ta92": [5.16, 7.96, 2.25], "Ta93": [10.33, 2.7, 5.2], "Ta94": [8.29, 9.75, 1.81], "Ta95": [1.19, 7.81, 2.8], "Ta96": [0.49, 8.29, 6.22], "Ta97": [10.72, 8.1, 11.14], "Ta98": [2.96, 10.22, 8.42], "Ta99": [6.54, 9.98, 7.49], "Ta100": [7.51, 7.32, 9.38], "Ta101": [2.94, 8.55, 11.71], "Ta102": [0.22, 0.26, 10.04], "Ta103": [6.63, 7.31, 5.51], "Ta104": [9.4, 6.22, 4.26], "H105": [3.13, 7.97, 2.15]}}, "gap_in_hse06_ev": 5.05, "gap_in_r2scan_ev": 3.94, "levels": [{"charges": "+1/0", "above_valence_edge_in_hse06_ev": 4.59, "below_conduction_edge_in_hse06_ev": 0.46, "above_valence_edge_in_r2scan_ev": 3.71, "notes_on_hse06": ["Here the spin changes on the atoms beside the H, and hardly on the H itself."]}, {"charges": "0/−1", "above_valence_edge_in_hse06_ev": 4.98, "below_conduction_edge_in_hse06_ev": 0.07, "above_valence_edge_in_r2scan_ev": 3.95, "notes_on_hse06": ["Here the spin changes on the atoms beside the H, and hardly on the H itself."]}], "vertical_levels": [{"from_charge": "0", "to_charge": "+1", "above_valence_edge_in_hse06_ev": 3.93, "below_conduction_edge_in_hse06_ev": 1.12}, {"from_charge": "−1", "to_charge": "0", "above_valence_edge_in_hse06_ev": 4.57, "below_conduction_edge_in_hse06_ev": 0.48}], "u_by_charge_in_hse06_ev": {"0": 0.39}, "states_in_hse06": [{"charge": "+1", "unpaired_electrons": 0, "lowest_of_the_charges_tried_at_fermi_levels": "below 4.59 eV", "formation_energy_in_hse06_ev": 0.63, "formation_energy_in_r2scan_ev": 1.57, "correction_included_in_hse06_ev": 0.03, "bonds_of_the_added_H": "Ta at 1.92, Ta at 2.02 Å", "unpaired_electrons_tried_in_either_method": [0], "starts": {"HSE06": 2, "r²SCAN": 7}, "largest_force_ev_per_angstrom": 0.036, "relaxed_positions_of_atoms_that_moved_over_0.15_angstrom": {"O2": [6.69, 0.85, 3.18], "O3": [1.05, 6.8, 6.94], "O4": [3.69, 0.33, 7.79], "O5": [0.57, 7.46, 9.7], "O12": [7.24, 8.33, 1.97], "O13": [11.48, 10.14, 5.23], "O18": [3.18, 6.66, 11.21], "O20": [2.96, 8.95, 9.98], "O22": [10.93, 4.05, 2.53], "O27": [2.97, 5.77, 8.42], "O28": [10.31, 6.21, -0.05], "O29": [0.87, 7.99, 0.82], "O32": [1.67, 5.98, 3.08], "O34": [10.91, 11.42, 8.2], "O36": [5.57, 6.11, 1.64], "O37": [10.06, 4.76, 5.17], "O38": [10.52, 8.92, 7.02], "O39": [4.49, 8.52, 12.5], "O41": [8.75, 2.61, 4.21], "O42": [1.45, 4.69, 10.11], "O46": [10.95, 7.32, 4.66], "O47": [8.47, 5.21, 2.62], "O51": [1.71, 3.66, 1.22], "O52": [5.43, 7.09, 9.3], "O54": [10.8, 4.97, 8.33], "O56": [1.84, 8.34, 4.49], "O58": [1.89, 9.46, 7.24], "O63": [9.64, 8.83, 0.96], "O65": [0.24, 9.61, 2.81], "O69": [10.48, 0.65, 5.16], "O71": [10.47, 6.55, 2.49], "O73": [8.34, 7.69, 4.68], "O74": [9.74, 11.24, 2.36], "Ta85": [4.14, 5.95, 9.85], "Ta88": [9.86, 4.95, 1.22], "Ta91": [1.02, 6.01, 8.7], "Ta92": [5.52, 7.92, 2.35], "Ta94": [8.39, 9.94, 1.77], "Ta95": [0.8, 7.77, 2.91], "Ta96": [0.71, 8.38, 6.0], "Ta101": [2.7, 8.55, 11.87], "Ta104": [9.33, 6.15, 4.13], "H105": [2.56, 8.15, 2.26]}}, {"charge": "0", "unpaired_electrons": 1, "carriers": "on or beside the defect", "lowest_of_the_charges_tried_at_fermi_levels": "above 4.59 eV and below 4.98 eV", "formation_energy_in_hse06_ev": 5.22, "formation_energy_in_r2scan_ev": 5.28, "bonds_of_the_added_H": "Ta at 1.91, Ta at 1.99 Å", "atoms_with_most_spin": [{"atom": "Ta95", "spin": 0.39, "from_the_added_atom_angstrom": 1.9, "bonds": "H at 1.91, O at 1.96, O at 1.97, O at 2.03, O at 2.13, O at 2.14, O at 2.24 Å"}, {"atom": "Ta82", "spin": 0.2, "from_the_added_atom_angstrom": 4.4, "bonds": "O at 1.83, O at 1.87, O at 1.89, O at 1.95, O at 2.19 Å"}], "unpaired_electrons_tried_in_either_method": [1], "starts": {"HSE06": 1, "r²SCAN": 11}, "largest_force_ev_per_angstrom": 0.022, "relaxed_positions_of_atoms_that_moved_over_0.15_angstrom": {"O2": [6.67, 0.86, 3.19], "O3": [1.07, 6.82, 6.94], "O5": [0.57, 7.46, 9.68], "O12": [7.23, 8.32, 1.97], "O13": [11.45, 10.14, 5.22], "O18": [3.2, 6.67, 11.2], "O20": [2.97, 8.95, 9.96], "O22": [10.9, 3.99, 2.53], "O27": [2.98, 5.77, 8.42], "O28": [10.32, 6.21, -0.04], "O29": [0.89, 7.98, 0.78], "O32": [1.67, 5.92, 3.13], "O34": [10.9, 11.43, 8.21], "O37": [10.04, 4.75, 5.18], "O38": [10.53, 8.93, 7.04], "O39": [4.53, 8.54, 12.45], "O41": [8.73, 2.61, 4.22], "O42": [1.45, 4.69, 10.09], "O46": [10.94, 7.32, 4.69], "O47": [8.46, 5.2, 2.63], "O51": [1.7, 3.68, 1.2], "O52": [5.44, 7.1, 9.29], "O54": [10.8, 4.99, 8.33], "O56": [1.86, 8.37, 4.49], "O58": [1.89, 9.47, 7.23], "O63": [9.63, 8.82, 0.97], "O65": [0.28, 9.64, 2.78], "O69": [10.46, 0.68, 5.21], "O71": [10.48, 6.53, 2.5], "O73": [8.34, 7.69, 4.69], "O74": [9.7, 11.25, 2.34], "Ta85": [4.16, 5.95, 9.84], "Ta88": [9.87, 4.96, 1.25], "Ta91": [1.02, 6.02, 8.68], "Ta92": [5.51, 7.93, 2.34], "Ta94": [8.38, 9.94, 1.77], "Ta95": [0.88, 7.77, 2.9], "Ta96": [0.69, 8.37, 5.97], "Ta101": [2.72, 8.55, 11.87], "H105": [2.63, 8.12, 2.22]}}, {"charge": "−1", "unpaired_electrons": 0, "carriers": "on or beside the defect", "lowest_of_the_charges_tried_at_fermi_levels": "above 4.98 eV", "formation_energy_in_hse06_ev": 10.2, "formation_energy_in_r2scan_ev": 9.22, "correction_included_in_hse06_ev": 0.05, "bonds_of_the_added_H": "Ta at 1.88, Ta at 1.94 Å", "other_minima": [{"uncorrected_energy_over_this_in_hse06_ev": -0.2, "unpaired_electrons": 2, "carriers": "some trapped elsewhere in the film"}], "unpaired_electrons_tried_in_either_method": [0, 2], "starts": {"HSE06": 2, "r²SCAN": 19}, "largest_force_ev_per_angstrom": 0.039, "relaxed_positions_of_atoms_that_moved_over_0.15_angstrom": {"O2": [6.66, 0.84, 3.18], "O3": [1.09, 6.81, 6.91], "O5": [0.55, 7.45, 9.63], "O12": [7.23, 8.34, 1.99], "O13": [11.47, 10.15, 5.23], "O18": [3.19, 6.69, 11.16], "O20": [2.97, 8.97, 9.96], "O22": [10.89, 4.0, 2.54], "O27": [2.99, 5.73, 8.39], "O28": [10.34, 6.19, -0.05], "O29": [0.85, 8.01, 0.78], "O32": [1.67, 5.91, 3.16], "O36": [5.56, 6.11, 1.66], "O37": [10.05, 4.75, 5.16], "O38": [10.54, 8.92, 7.03], "O39": [4.54, 8.55, 12.48], "O41": [8.71, 2.61, 4.21], "O42": [1.44, 4.7, 10.09], "O46": [10.95, 7.32, 4.69], "O47": [8.46, 5.24, 2.62], "O51": [1.69, 3.71, 1.2], "O52": [5.44, 7.08, 9.27], "O54": [10.81, 4.99, 8.29], "O56": [1.88, 8.37, 4.48], "O58": [1.9, 9.47, 7.23], "O63": [9.6, 8.82, 0.94], "O65": [0.25, 9.62, 2.79], "O68": [1.37, 0.73, 3.15], "O69": [10.43, 0.66, 5.19], "O71": [10.5, 6.54, 2.49], "O73": [8.35, 7.69, 4.7], "O74": [9.7, 11.27, 2.33], "Ta85": [4.15, 5.94, 9.82], "Ta88": [9.87, 4.96, 1.23], "Ta91": [1.04, 6.0, 8.66], "Ta92": [5.51, 7.93, 2.36], "Ta94": [8.39, 9.94, 1.76], "Ta95": [0.89, 7.78, 2.88], "Ta96": [0.71, 8.38, 5.97], "Ta101": [2.71, 8.51, 11.91], "H105": [2.61, 8.17, 2.23]}}]}